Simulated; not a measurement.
{"formula": "GeSe2", "space_group": "I-42d", "property": "point defect", "of": {"defect": "Ge vacancy"}, "method": {"name": "r²SCAN+rVV10 supercell at one k-point, searched from several starting structures in PBEsol, corrected for its size, and set against HSE06's band edges", "program": "VASP 6.6.1, with our DFT code for the band edges and the permittivity, and pydefect 0.10.1 for the correction", "known_error": "This sort of defect wasn't checked systematically, but donors' levels deeper than 0.1 eV were 0.4 eV from measured ones on average, and anion vacancies' 0.6 eV; formation energies were 0.5 eV off for Schottky and Frenkel pairs, nearly all in halides, and a like calculation of neutral oxygen vacancies was 0.8 eV off."}, "notes": ["Charges from +2 to −4 were calculated, in a supercell of 48 atoms whose images lie 11.6 Å apart. There, at one mean-value k-point, away from Γ, VASP relaxed 34 defect structures with PBEsol, and then, with r²SCAN+rVV10, the best at each charge that the defect held. A relaxation stops, often at its first step in the second functional, once it is predicted to gain under 4 meV more in the first or 8 meV in the second, and that gain is counted. One that runs out of steps may have up to 50 meV left. The size correction (after Kumagai and Oba) uses a static permittivity of 9.4 to 10.5 by axis.", "The remaining notes are on the crystal's structure and ground state.", "The gap in r²SCAN+rVV10 is typically 20 to 30% too narrow, by our tests."], "caution": "Some of these results are doubtful; see the notes after them.", "values": {"stable_charges": null, "transition_levels": null, "formation_energy_with_fermi_level_at_valence_band_top_eV": null, "formation_energy_with_fermi_level_in_mid_gap_eV": null}, "structure": {"cell": {"a": 5.796, "c": 9.631}, "sites": [["Ge", "4a", 0, 0, 0], ["Se", "8d", 0.2475, 0.25, 0.125]], "relaxed_in": "r²SCAN+rVV10", "starting_structure": "a calculated one from the Materials Project"}, "ground_state": {"method": "r²SCAN+rVV10", "program": "our DFT code", "energy_above_hull_meV_per_atom": 0, "magnetic_order": "none"}, "notes_on_the_results": {"notes": ["The band edges are HSE06's, by our DFT code, 2.4 eV apart. Aligned by the mean electrostatic potential, HSE06's valence-band top lies 0.26 eV below r²SCAN+rVV10's, and its conduction-band bottom 0.30 eV above r²SCAN+rVV10's, whose gap is 1.80 eV with the supercell's settings. Unless it is said below, a deep level stays put while those edges move, so its depth changes by that edge's shift.", "The defect's levels aren't settled, since at a charge of −3 and −4 the whole cell rearranged. Started from the same rearrangement, the perfect supercell gains nothing that matters in PBEsol, so the rearrangement is the defect's own, and reaches too far for this cell.", "The study goes on without counting those runs of the defect, so none of the numbers below is settled. As the Fermi level rises through the gap, the defect's charge goes from +2 to 0, then −2. (+2/0) isn't settled: at a charge of +1, no state was found that holds its electron, but with a calculated band mass of 0.66 free-electron masses that would be bound too tightly for a hydrogen-like model. Whatever that state's energy, the charges +2 and 0 cross 0.27 eV above the valence-band top and 2.10 eV below the conduction-band bottom. The charge of 0 may not be stable at all, since the state at a charge of +1 may lie lower. (0/−2) lies 1.50 eV above the valence-band top and 0.87 eV below the conduction-band bottom. It takes more than one electron at once, but there the charge −1 lies 0.06 eV higher with its hole self-trapped (and its self-interaction taken out), so near that a negative U isn't shown.", "At a charge of −2, one Se atom nearby moves 1.7 Å towards the site, and then has 2 Se at 2.34 to 2.43 Å, while one other Se atom moves 0.9 Å towards the site. At a charge of 0, its 4 nearest Se (at first 2.37 Å away) move about 0.5 Å inwards, and 4 atoms have between them formed 2 Se–Se bonds of 2.39 Å. At a charge of +2, one Se atom nearby moves 2.3 Å, into the empty site, and then has 3 Se at 2.36 to 2.84 Å, and 5 atoms have between them formed 4 Se–Se bonds of 2.36 to 2.84 Å.", "Formation energy, not settled: 1.51 eV with the Fermi level in mid-gap (0.97 eV at the valence-band top and −0.24 eV at the conduction-band bottom), under the conditions of growth that favour the defect most, with a chemical potential, counted from the element at 0 K, of −0.90 eV for Ge, in equilibrium with elemental Se. Under the conditions that favour it least, it costs 0.84 eV more. Where the energy is below zero, the defect would form until it had moved the Fermi level.", "At a charge of −1 the defect can capture an electron from the conduction-band bottom, which frees 0.93 eV. Its luminescence isn't settled, since its levels aren't, so these numbers are only for information. The atoms then move, by 7.3 amu^½ Å in mass-weighted distance, and give 0.48 eV to phonons, so the emission peaks at 0.45 eV. Of that relaxation, 0.05 eV is the correction for the cell's size, mostly for the ions' polarisation beyond it. The motion and its forces are only those within the cell. By the forces that set off that motion, the phonons' mean energy is 18 meV, and so the Huang–Rhys factor is 26. That makes the band 0.22 eV wide at half its height in the cold, and 0.38 eV at 300 K. The two states' parabolas cross 0.11 eV up, which is the classical barrier to capture without light. Any error in HSE06's gap passes into these energies. This capture is at the level (−1/−2), 1.44 eV above the valence-band top and 0.93 eV below the conduction-band bottom. That isn't among the levels above, since the state at a charge of −1 misses being stable by 0.06 eV where it comes nearest. In that state the hole traps itself. It is shared by two Se, which close from 3.49 to 3.12 Å and hold 46% and 26% of its orbital.", "At a charge of 0, −3 and −4 at least one starting structure didn't settle, or rearranged the whole cell, and is left out. At a charge of −2 or above, the vacancy's holes can bond the anions around it in many ways. So further starting structures brought those anions together, or moved one towards the empty site. The most promising new structures, if any, were also relaxed in r²SCAN+rVV10, and count where it finds them clearly lower. A still lower one isn't ruled out.", "These further numbers aren't settled. A state at a charge of +1 isn't counted, since this method can't put a further, loosely held hole on the same footing as the trapped first one. States at a charge of −3 and −4 aren't counted, since the whole cell rearranged. If they are counted, then by r²SCAN+rVV10's own states, at +2, +1, 0, −1, −2, −3 and −4, without the trapped one, the metastable (+2/+1) lies 0.47 eV above the valence-band top, (−2/−4) lies 0.09 eV below the conduction-band bottom and the uncounted state at a charge of −3 misses being stable by 0.13 eV.", "At a charge of +2 it has in effect become Se on Ge's site beside a vacancy of Se. No barrier to that change was calculated, so a plain vacancy may persist, with other levels. Only the nearest neighbours are listed, so longer bonds may be left out."]}, "run_times": {"this_property": ["Our DFT code, r²SCAN single point, 2 runs (6 atoms): 5 s (75 k-points) and 11 s (245 k-points) on 4 vCPUs (Intel Xeon 6975P-C).", "Our DFT code, r²SCAN single point with band energies, 3 runs (6 atoms): from 4 s (5×5×5 k-mesh, bands at 4 k-points) to 8 s (75 k-points, bands at 29 k-points) on 4 vCPUs, summing to 18 s.", "Our DFT code, HSE06 single point with band energies (6 atoms, 75 k-points, bands at 8 k-points): 40 s on 16 vCPUs (AMD EPYC).", "Our DFT code, r²SCAN DFPT Γ-point phonons, permittivity and Born charges with their ground state (6 atoms, 5×5×5 k-mesh, further k-points of its own for the field's response): 64 s on 4 vCPUs (Intel Xeon 6975P-C).", "pydefect, finite-size charge corrections, 44 runs: 2 to 5 s each on 4 vCPUs, summing to 1.8 min.", "Its runs, timed or not, include those on the perfect crystal, and any on an element, but not those behind its hull of competing phases."]}}